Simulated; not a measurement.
{"property": "capture of carriers at a defect's level", "host": "rock-salt MgO", "formula": "MgO", "space_group": "Fm-3m", "defect": "Os on a site of Mg", "symbol": "Os_Mg", "level": "(+1/0)", "series": ["Capture at the levels of Os_Mg in rock-salt MgO", "Capture at the (+1/0) level of Os_Mg in rock-salt MgO, alone and with a neighbouring defect", "Capture at the (+1/0) level of defects on a site of Mg in rock-salt MgO", "Capture at the (+1/0) level of Os on a cation's site, in several hosts"], "method": "Every value is calculated by DFT, and not measured, in our plane-wave PAW DFT code. Each is under its method's name: the screened hybrid HSE06; DD-r²SCAN, which is r²SCAN with a share of 1/ε∞ = 0.333 of unscreened exact exchange; the middle-range hybrid HISS; or plain r²SCAN, whose gap is too narrow. The cell has 160 sites, on r²SCAN's lattice, with one mean-value k-point and smooth cutoffs centred on 510 eV (HSE06 and HISS) and 540 eV (DD-r²SCAN and r²SCAN). Each charge's start came from a search of many sites, shapes and spins in r²SCAN and HSE06. HSE06 relaxed those starts. To find two states that a downhill path joins, one charge's structure is then given the other charge and relaxed. Each method relaxed both states at those spins, and followed each along the line through the minima, with closed shells kept unpolarised. Lower electronic states were searched for at both minima's structures, and not at the other points. The points take a looser SCF tolerance than the default, which moved a test's energy by under 0.2 meV. Where the carrier leaves its orbital on the defect, the difference of the two curves is extended as a straight line. Levels have Kumagai and Oba's correction (Phys. Rev. B 89, 195205), and count from that method's own band edges. The ions beyond the cell are added, as a second vibration that a point charge displaces, to the relaxation energies, Huang–Rhys factors, light, barriers and cross-sections. Cross-sections follow Alkauskas, Yan and Van de Walle (Phys. Rev. B 90, 075202), on each method's anharmonic curves. All take HSE06's electron–phonon coupling with the bands within 26 meV of the edge, uncorrected for the cell's charge, and a point charge's Sommerfeld factor at HSE06's harmonic mean mass. That analysis is by our own code. There is no spin–orbit coupling, dispersion term, vibrational entropy or narrowing of the gap by vibrations.", "lab_check": {"result": "This kind missed most of the marks that were set before it was compared with measurements. Only its levels passed. The figures are HSE06's, mostly for Si, Ge and GaN, and no gate oxide or silicon nitride was checked.", "levels": "Passed in HSE06 and DD-r²SCAN, and missed in the other two. 55 of 57 were found, and missed by 0.13 eV on average (10% of the gap), and by up to 0.67. DD-r²SCAN's missed by 0.13, HISS's by 0.18 and r²SCAN's by 0.28. Differences within a host missed by 0.14 eV, which is 90% of their mean size, though those over 0.2 eV had the right sign in 93% of pairs. The only three in oxides (Ga₂O₃ and ZnO) were all about 0.4 eV too shallow (34 to 71% of their depth). HSE06's gaps of GaN and AlN are 8% too narrow, and the other hybrids' 5 to 16% too wide. Oxides' gaps may be further off.", "relaxation_energies": "Missed. 20 were too large by 0.17 eV on average (53% of the measured mean), as an offset and not a factor, and the other hybrids' were larger still. In GaN about 0.07 eV of that comes from how the measured ones are defined. Changes within a host were good to 28%, and those over 0.1 eV had the right sign in 96% of pairs. Ten phonon energies were 37% too low, largely as they leave out the ions beyond the cell.", "light": "Missed. All 16 energies were too low, by 0.45 eV on average (17%; DD-r²SCAN's missed by 12% and HISS's by 11%) and by up to 1.3 in ZnO, though changes over 0.2 eV within a host all had the right sign. Ten widths in GaN were within 11% on average, but their order was unreliable.", "cross_sections": "Missed badly. 30 of 44 got a value. The 16 that release under three times their relaxation energy were off by a median factor of 10, and by up to 10⁵. The other 14 were off by a median factor of about 6,000, and by up to 10¹⁰ or more, nearly all too low, as were all 7 at attractive centres.", "barriers": "Missed. The cross-sections' own had a value for only 11, which missed by 0.02 eV on average, or as much as their size. Of the 16 classical barriers on the curves, 8 were under 0.1 eV, and the rest were 0.12 to 2.3 eV. So a high barrier or a small cross-section here doesn't show that the real capture is slow."}, "known_error": "A random sample, of 69 levels of 25 defects, was repeated in HSE06 in a cell about twice as large, at one k-point. In gaps over 2 eV the levels moved by 0.3% of the gap on average, the relaxation energies by 1.5% of their mean and the barriers by 5% of theirs. In narrower gaps those were 1.3%, 7% and 27%, the last mostly in a few cases. Cross-sections typically moved under twofold, but at worst by over 10⁵ (in Ge). By the later, fuller set of those repeats, about one in nine distances between the minima, and one in seven Huang–Rhys factors, moved by 10% or more. Searching 26 crossings in all coordinates changed their barriers by about 20% of their mean, and lowered 5 by over 0.1 eV. In a small cell, VASP's HSE06 repeated 172 sums of the two relaxation energies to 0.3% of their mean in the wider gaps, and to 0.5% in the narrower. In one more it ended in another electronic state, and was 55% higher. A barrier that rests on an extended curve is rough. Searching 47 defects again, with three times the random moves, found a state that was over 0.1 eV lower at 5 of their 154 stable charges (3%), all in oxides.", "definitions": "Q is the mass-weighted distance along the straight line from the higher charge's minimum (x = 0) to the lower's (x = 1). A charge's relaxation energy is its energy at the other's structure above its own minimum. Its phonon energy is from the cell's curvature along Q about that minimum, and its Huang–Rhys factor counts the phonons in its relaxation. A barrier on the curves is the least classical energy at which the two states meet, with the carrier at its band's edge. Tunnelling or a crossing off the line can make a real activation energy far lower, and a repulsive centre's field adds to it. Marcus's is (released − λ)²/4λ, for the mean relaxation energy λ, where the two are within twofold. A capture is inverted if it releases more than the final charge's relaxation energy. Light's energies are vertical ones, between the level and that band's edge. They're given where they lie in the gap and both charges keep the carrier on the defect, and don't show that it glows. A width is at half height, for a Gaussian. It takes one vibration along the line for all those in the cell, and so is narrower than they would give wherever soft and stiff ones both take part. A cross-section is for direct capture by many phonons alone, into one final structure, and is the coefficient over √(3kT/m), with the density-of-states mass. It leaves out capture through excited or hydrogen-like states, other vibrations, Auger capture and light, so a real one can be far larger. The carrier is taken to be in its band, though many oxides trap holes by themselves. A host's atom between the sites, with an empty site beside it, has sometimes just swung aside by about 1 Å, with its bonds whole. A small v is a vacancy.", "notes_with_values_in_HSE06_unless_they_name_another_method": ["Some of these results are doubtful; see the notes after them."], "band_gap_eV": {"HSE06": 6.54, "DD-r²SCAN": 8.62, "HISS": 7.81, "r²SCAN": 5.69}, "level_above_valence_band_eV": {"HSE06": 3.54, "DD-r²SCAN": 4.64, "HISS": 4.21, "r²SCAN": 2.82}, "distance_between_the_minima_u½Å": {"HSE06": 1.05, "DD-r²SCAN": 1.07, "HISS": 1.06, "r²SCAN": 1.04}, "longest_move_of_an_atom_Å": {"HSE06": 0.09, "DD-r²SCAN": 0.09, "HISS": 0.09, "r²SCAN": 0.09}, "part_of_each_relaxation_energy_from_ions_beyond_the_cell_eV": 0.42, "states": [{"charge": 1, "net_spin_μB": 1, "structure_in_HSE06": "One Os lies on a 6-fold site of Mg, with 6 O at 2.08 to 2.14 Å.", "relaxation_energy_eV": {"HSE06": 1.17, "DD-r²SCAN": 1.23, "HISS": 1.24, "r²SCAN": 1.12}, "phonon_energy_meV": {"HSE06": 78, "DD-r²SCAN": 80, "HISS": 80, "r²SCAN": 77}, "Huang_Rhys_factor": {"HSE06": 14.0, "DD-r²SCAN": 15.0, "HISS": 15.0, "r²SCAN": 14.0}}, {"charge": 0, "net_spin_μB": 0, "structure_in_HSE06": "One Os lies on a 6-fold site of Mg, with 6 O at 2.17 Å.", "relaxation_energy_eV": {"HSE06": 1.2, "DD-r²SCAN": 1.27, "HISS": 1.27, "r²SCAN": 1.17}, "phonon_energy_meV": {"HSE06": 76, "DD-r²SCAN": 78, "HISS": 79, "r²SCAN": 76}, "Huang_Rhys_factor": {"HSE06": 15.0, "DD-r²SCAN": 16.0, "HISS": 16.0, "r²SCAN": 15.0}}], "electron_capture": {"reaction": "Os_Mg(+1) + e⁻ → Os_Mg(0)", "centre": "attractive", "energy_released_eV": {"HSE06": 2.99, "DD-r²SCAN": 3.98, "HISS": 3.6, "r²SCAN": 2.87}, "Marcus's_barrier_eV": {"HSE06": 0.69, "DD-r²SCAN": 1.48, "HISS": 1.1, "r²SCAN": 0.65}, "emitted_light_eV": {"HSE06": 1.79, "DD-r²SCAN": 2.71, "HISS": 2.33, "r²SCAN": 1.7}, "its_width_at_0_K_eV": {"HSE06": 0.74, "DD-r²SCAN": 0.76, "HISS": 0.76, "r²SCAN": 0.72}, "absorbed_light_that_frees_the_carrier_eV": {"HSE06": 4.17, "DD-r²SCAN": 5.21, "HISS": 4.84, "r²SCAN": 3.99}, "doubts_on_the_cross_section": "The coupling along the line is very weak, as it is where symmetry forbids it, so other vibrations, or a band just past the edge, may carry the capture. An attractive centre often captures much faster through its hydrogen-like states.", "direct_multiphonon_cross_section_at_300_K_cm²": {"HSE06": "under 1e-24", "DD-r²SCAN": "under 1e-24", "HISS": "under 1e-24", "r²SCAN": "under 1e-24"}, "in_HSE06": {"coupling_eV_per_u½Å": 0.0001, "coupling_taken_at": "Os_Mg(+1)", "Sommerfeld_factor_at_300_K": 9.9}}, "hole_capture": {"reaction": "Os_Mg(0) + h⁺ → Os_Mg(+1)", "centre": "neutral", "energy_released_eV": {"HSE06": 3.54, "DD-r²SCAN": 4.64, "HISS": 4.21, "r²SCAN": 2.82}, "barrier_rests_on_an_extended_curve_in": "HSE06, DD-r²SCAN, HISS and r²SCAN", "Marcus's_barrier_eV": {"HSE06": 1.17, "DD-r²SCAN": 2.29, "HISS": 1.73, "r²SCAN": 0.61}, "emitted_light_eV": {"HSE06": 2.37, "DD-r²SCAN": 3.41, "HISS": 2.97, "r²SCAN": 1.7}, "absorbed_light_that_frees_the_carrier_eV": {"HSE06": 4.75, "DD-r²SCAN": 5.92, "HISS": 5.48, "r²SCAN": 3.99}, "doubts_on_the_cross_section": "In HSE06 the capture releases over three times its relaxation energy, where one vibration gives far too little, and other routes usually take over. The coupling along the line is very weak, as it is where symmetry forbids it, so other vibrations, or a band just past the edge, may carry the capture.", "direct_multiphonon_cross_section_at_300_K_cm²": {"HSE06": "under 1e-24", "DD-r²SCAN": "under 1e-24", "HISS": "under 1e-24", "r²SCAN": 1.5e-24}, "in_HSE06": {"coupling_eV_per_u½Å": 0.0001, "coupling_taken_at": "Os_Mg(+1)", "Sommerfeld_factor_at_300_K": 1.0}}, "agreement_between_methods": {"the_level_lies": {"in the gap's upper half": "HSE06, DD-r²SCAN and HISS", "in the gap's lower half": "r²SCAN"}, "the_lower_barrier_on_the_curves_is": {"the electron's": "HSE06, DD-r²SCAN and HISS", "the hole's": "r²SCAN"}, "the_electron's_capture_is": {"inverted": "HSE06, DD-r²SCAN, HISS and r²SCAN"}, "the_hole's_capture_is": {"inverted": "HSE06, DD-r²SCAN, HISS and r²SCAN"}, "range_of_λ_among_the_hybrids_as_percent_of_its_mean": 6}, "atoms_in_HSE06": {"orbital_that_takes_the_carrier": "By Löwdin's projections at x = 0.5 and one k-point, which can make like atoms differ, it has 81% on Os1 (mostly d), and 0% on the half of the atoms that is furthest from the defect.", "bonds_and_near_distances_that_change_most_Å_from_+1_to_0": ["Mg3–O3 2.163 → 2.059", "Mg1–O2 2.162 → 2.059", "O1–Mg2 2.162 → 2.059", "O4–Mg4 2.163 → 2.060", "O3–Os1 2.075 → 2.167", "O2–Os1 2.075 → 2.167"], "columns": "atom | place at x = 0, in Å from the defect's middle | move to x = 1, in Å | moments at x = 0 and 1, in μB | Bader charges likewise", "nearest_atoms": ["Os1 | 0.00 0.00 0.00 | 0.00 0.00 0.00 | 0.77 0.00 | 1.46 0.92", "O1 | 2.08 0.00 0.00 | 0.09 0.00 0.00 | 0.05 0.00 | -1.56 -1.61", "O2 | -2.08 0.00 0.00 | -0.09 0.00 0.00 | 0.05 0.00 | -1.56 -1.61", "O3 | 0.00 2.08 0.00 | 0.00 0.09 0.00 | 0.05 0.00 | -1.56 -1.61", "O4 | 0.00 -2.08 0.00 | 0.00 -0.09 0.00 | 0.05 0.00 | -1.56 -1.61", "O5 | 0.00 0.00 2.14 | 0.00 0.00 0.03 | 0.00 0.00 | -1.58 -1.61", "O6 | 0.00 0.00 -2.14 | 0.00 0.00 -0.03 | 0.00 0.00 | -1.58 -1.61", "Mg1 | -4.24 0.00 0.00 | 0.01 0.00 0.00 | 0.00 0.00 | 1.74 1.74", "Mg2 | 4.24 0.00 0.00 | -0.01 0.00 0.00 | 0.00 0.00 | 1.74 1.74", "Mg3 | 0.00 4.24 0.00 | 0.00 -0.01 0.00 | 0.00 0.00 | 1.74 1.74", "Mg4 | 0.00 -4.24 0.00 | 0.00 0.01 0.00 | 0.00 0.00 | 1.74 1.74"]}, "curves_in_HSE06": {"columns": "x | Q in u½Å | the cell's energy in eV above its own minimum, of Os_Mg(+1) | of Os_Mg(0). Brackets mark a point that the curve leaves out, as one charge's electrons are changing their state there or before it, and a dash one that wasn't obtained.", "points": ["-1.74 | -1.83 | 2.611 | (6.007)", "-1.29 | -1.36 | 1.409 | 4.193", "-0.85 | -0.90 | 0.607 | 2.732", "-0.42 | -0.44 | 0.144 | 1.590", "0.00 | 0.00 | 0.000 | 0.783", "0.25 | 0.26 | 0.050 | 0.439", "0.50 | 0.53 | 0.197 | 0.194", "0.75 | 0.79 | (0.436) | 0.048", "1.00 | 1.05 | (0.750) | 0.000", "1.42 | 1.50 | (1.472) | 0.139", "1.88 | 1.98 | (2.529) | 0.600", "2.35 | 2.47 | – | 1.402", "2.83 | 2.98 | – | 2.604"]}, "host_crystal": {"primitive_cell_Å": ["2.1019 -2.1019 0.0000", "-2.1019 0.0000 -2.1019", "2.1019 2.1019 0.0000"], "supercell_matrix": [[1, 4, 5], [-1, -2, 3], [3, -2, -1]], "nearest_image_Å": 12.6, "means_over_directions_in_r²SCAN": {"optical_permittivity": 3.01, "static_permittivity": 9.8, "mean_longitudinal_optical_phonon_meV": 89}, "masses_of_one_band_and_valley_in_HSE06": {"electron": {"density_of_states": 0.36, "harmonic_mean": 0.36}, "hole": {"density_of_states": 2.3, "harmonic_mean": 0.86}}}, "notes_on_the_results": {"notes_with_values_in_HSE06_unless_they_name_another_method": ["In HSE06, DD-r²SCAN, HISS and r²SCAN the carrier changes its orbital on the defect between the minima. The curves keep to one orbital, so barriers beyond that change are less sure."]}, "run_times": ["HSE06 relaxation and search for lower electronic states in our DFT code, 3 runs (160 atoms): 19 to 36 s each on one H100.", "HSE06 in our DFT code: both charges' relaxations, the points of both curves, and the searches for lower electronic states (160 atoms): 269 s on one H100.", "HSE06 relaxation of the perfect supercell, and band edges in the primitive cell, in our DFT code (160 atoms): 14 s on one H200.", "HSE06 electron–phonon couplings with the band edges in our DFT code (160 atoms): 153 s on one H100.", "DD-r²SCAN in our DFT code: both charges' relaxations, the points of both curves, and the searches for lower electronic states (160 atoms): 423 s on one H100.", "DD-r²SCAN relaxation of the perfect supercell, and band edges in the primitive cell, in our DFT code (160 atoms): 20 s on one H200.", "HISS in our DFT code: both charges' relaxations, the points of both curves, and the searches for lower electronic states (160 atoms): 273 s on one H100.", "HISS relaxation of the perfect supercell, and band edges in the primitive cell, in our DFT code (160 atoms): 35 s on one H200.", "r²SCAN in our DFT code: both charges' relaxations, the points of both curves, and the searches for lower electronic states (160 atoms): 991 s on 32 vCPUs (AMD EPYC 9755).", "r²SCAN relaxation of the perfect supercell, and band edges in the primitive cell, in our DFT code (160 atoms): 13 s on 32 vCPUs (AMD EPYC)."]}